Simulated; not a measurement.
{"title": "The residual resistivity of TaN (WC type) with Si on sites of Ta, 2.9 for each 100 of all its sites, which is 6% of its Ta sites: a null result", "composition, at.%": {"Ta": 47.1, "N": 50.0, "Si": 2.9}, "the perfect crystal": "TaN (WC type), P-6m2 (187)", "series": ["The residual resistivity of TaN (WC type) with Si on sites of Ta", "The residual resistivity of TaN (WC type) with defects, about 3 for each 100 of all the crystal's sites", "The residual resistivity of nitrides with Si on sites of the other element, about 3 for each 100 of all the crystal's sites"], "method": "The Kubo–Greenwood formula, summed by our own script on the levels and velocities of plane-wave PAW DFT in VASP 6.6.1, in r²SCAN, PBEsol and LDA, all on structures that PBEsol relaxed at 520 eV on 2×2×2 k-points. Each method has one self-consistent run on each cell, on 8 other inequivalent k-points, at 400 eV, with a Gaussian smearing of 0.1 eV and the PBE PAW datasets N, Si and Ta. The runs have no spin, and no moments were tried. A periodic cell conducts perfectly by itself, so each one's conductivity, as a mean over directions, was summed with an added scattering rate η of 0.1 to 0.5 eV (a Lorentzian's half width), and fitted to 1/(ρ + aη) + cη. The result is the cells' mean ρ, and the extrapolation is our own. The atoms are at rest, so it leaves out phonons, as well as grain boundaries, surfaces, spin–orbit coupling and localisation beyond the cell.", "structures found by": "Three supercells of different shapes each had 102 Ta and 102 N sites. In each, 6 random Ta atoms were replaced by Si. Each cell was shaken and relaxed on the learned potential PET-MAD, and PBEsol then relaxed its atoms and its cell. The disorder is frozen in, and wasn't annealed. We didn't calculate whether the crystal would hold so much, or would hold it in this form, so a real film may instead have other defects, clusters or a second phase.", "our tests": "We compared about 680 of our results with about 3 defects for each 100 sites, in PBEsol, with the dilute limit by another method and program, which they needn't match exactly. In hosts with ample carriers, about 530 defects with no spin gave a median of 0.99 times that limit, with four fifths between 0.78 and 1.22 times, and all between 0.3 and 2.5. Another 70 weak scatterers, whose limit is under 5 µΩ·cm, gave 0.8 to 2.3 times, and 34 that were run with spin 0.2 to 1.9. In semimetals and other hosts with few carriers, 46 gave 0.1 to 3.3 times. That leaves out the cases that we call unresolved and ten whose guests lay in another place, and no larger amount was compared. The functionals share these errors, so their spread is no bound on them.", "lab check": "This method narrowly passed its lab check on crystals. r²SCAN (or PBEsol, for three with moments) was off by a factor of 1.32 on average, where our limit for passing is 1.35, against the measured residual resistivities of 21 crystals with 2 to 26% of vacancies or solutes. It gave 0.6 to 1.3 times the measured value, but 3.5 times for one nitride whose perfect crystal is unstable. It put in the right order all ten pairs that differ only in amount, and whose measured values differ by over 20%. None had interstitials or exchanged atoms, and none was of NiAl, TiN, Ru, Mo, Rh or Ir.", "results": {"r²SCAN": {"the residual resistivity, in µΩ·cm": null, "what the fit gave, which isn't to be taken as the resistivity, µΩ·cm": 176, "the same for the perfect crystal, which should give zero, µΩ·cm": 268.8, "states at the Fermi level, per eV and atom": 0.085}, "PBEsol": {"the residual resistivity, in µΩ·cm": null, "what the fit gave, which isn't to be taken as the resistivity, µΩ·cm": 192, "the same for the perfect crystal, which should give zero, µΩ·cm": 179.2, "states at the Fermi level, per eV and atom": 0.095, "the perfect crystal's states there": 0.033}, "LDA": {"the residual resistivity, in µΩ·cm": null, "what the fit gave, which isn't to be taken as the resistivity, µΩ·cm": 197, "the same for the perfect crystal, which should give zero, µΩ·cm": 178.3, "states at the Fermi level, per eV and atom": 0.1, "the perfect crystal's states there": 0.033}}, "each element's rough share of the states at the Fermi level within the atoms' spheres, in r²SCAN, %": {"Ta": 85, "N": 13, "Si": 1}, "the relaxed cells, in PBEsol": {"density, g/cm³": 14.6, "the perfect crystal's density, g/cm³": 15.2, "swelling over the perfect crystal with as many sites, % by volume (unsure by 0.5 points or more)": -0.5, "the largest principal strain of any cell against the perfect crystal, at equal volumes, % (unsure by up to 2 points)": 0.5, "rms move of the atoms from their sites, Å": 0.07, "shortest and typical distance from an atom of the first element to the nearest of the second, Å": {"Si–Si": [3.67, 4.5], "Si–Ta": [2.63, 2.65], "Si–N": [1.89, 2.02], "Ta–Ta": [2.81, 2.87], "Ta–N": [2.12, 2.18], "N–N": [2.74, 2.84]}}, "the first cell": {"vectors, Å": [[8.734, 0.0, -8.645], [5.823, 10.085, 5.763], [7.278, -7.564, 8.645]], "atoms, Å": [["N", 1.45, 0.87, 1.5], ["N", 7.19, -4.18, 7.11], ["N", 5.87, -1.65, 4.22], ["N", 4.37, 0.85, -1.44], ["N", 4.36, 0.86, 1.44], ["N", 4.36, 0.83, 4.33], ["N", 10.2, -4.21, 4.34], ["N", 10.24, -4.18, 7.1], ["N", 2.91, 3.38, 1.53], ["N", 8.74, -1.68, 1.45], ["N", 8.73, -1.68, 4.32], ["N", 8.72, -1.7, 7.19], ["N", 7.29, 0.85, -4.36], ["N", 7.29, 0.78, -1.36], ["N", 7.28, 0.85, 1.44], ["N", 7.27, 0.84, 4.32], ["N", 7.27, 0.81, 7.19], ["N", 5.81, 3.37, 1.45], ["N", 5.82, 3.36, 4.33], ["N", 4.36, 5.83, 4.42], ["N", 13.16, -4.17, 1.52], ["N", 13.11, -4.21, 4.26], ["N", 5.77, 3.39, -1.35], ["N", 11.65, -1.72, -1.39], ["N", 11.65, -1.69, 1.46], ["N", 11.66, -1.68, 4.33], ["N", 11.64, -1.69, 7.18], ["N", 11.63, -1.68, 10.02], ["N", 10.19, 0.83, -4.3], ["N", 10.2, 0.82, -1.44], ["N", 10.2, 0.84, 1.45], ["N", 10.19, 0.84, 4.32], ["N", 10.18, 0.83, 7.18], ["N", 10.19, 0.83, 10.02], ["N", 8.78, 3.38, -1.34], ["N", 8.74, 3.37, 1.45], ["N", 8.74, 3.36, 4.31], ["N", 8.73, 3.35, 7.18], ["N", 7.27, 5.89, 1.45], ["N", 7.27, 5.89, 4.32], ["N", 7.28, 5.89, 7.19], ["N", 16.04, -4.2, 1.49], ["N", 8.73, 3.36, -4.36], ["N", 14.55, -1.7, -1.36], ["N", 14.58, -1.69, 1.45], ["N", 14.57, -1.68, 4.34], ["N", 14.56, -1.68, 7.21], ["N", 13.1, 0.81, -1.44], ["N", 13.11, 0.83, 1.45], ["N", 13.12, 0.86, 4.31], ["N", 13.11, 0.84, 7.19], ["N", 13.08, 0.83, 10.02], ["N", 5.87, 8.45, 4.41], ["N", 11.64, 3.36, -4.29], ["N", 11.65, 3.35, -1.44], ["N", 11.66, 3.36, 1.44], ["N", 11.66, 3.37, 4.31], ["N", 11.65, 3.35, 7.19], ["N", 11.64, 3.35, 10.08], ["N", 10.18, 5.89, -1.43], ["N", 10.19, 5.89, 1.45], ["N", 10.21, 5.89, 4.31], ["N", 10.2, 5.89, 7.19], ["N", 10.18, 5.83, 9.98], ["N", 8.74, 8.41, 4.32], ["N", 2.91, -1.66, 1.43], ["N", 17.47, -1.68, 1.44], ["N", 17.47, -1.67, 4.34], ["N", 16.03, 0.83, 1.44], ["N", 16.02, 0.87, 4.32], ["N", 16.01, 0.84, 7.21], ["N", 8.72, 8.4, 1.46], ["N", 14.55, 3.35, -1.44], ["N", 14.57, 3.3, 1.35], ["N", 14.58, 3.39, 4.37], ["N", 14.56, 3.36, 7.22], ["N", 14.54, 3.35, 10.11], ["N", 8.72, -6.77, 7.11], ["N", 13.1, 5.89, -1.44], ["N", 13.06, 5.92, 1.36], ["N", 13.14, 5.87, 4.38], ["N", 13.1, 5.88, 7.21], ["N", 7.26, -4.2, 4.33], ["N", 11.65, 8.41, 1.46], ["N", 5.84, -1.69, -1.45], ["N", 5.83, -1.68, 1.44], ["N", 18.86, 0.91, 4.42], ["N", 11.64, 8.42, -1.45], ["N", 17.47, 3.34, 1.41], ["N", 17.46, 3.4, 4.25], ["N", 17.47, 3.3, 7.3], ["N", 11.65, -6.72, 4.33], ["N", 16.06, 5.92, 1.33], ["N", 16.02, 5.86, 4.31], ["N", 10.14, -4.17, 1.55], ["N", 14.55, 8.43, -1.46], ["N", 8.73, -1.68, -4.32], ["N", 8.76, -1.7, -1.44], ["N", 20.36, 3.38, 4.31], ["N", 14.56, -6.71, 1.43], ["N", 13.05, -4.21, -1.45], ["N", 11.6, -1.66, -4.4], ["Si", 8.73, -5.04, 8.93], ["Si", 11.64, -5.04, -0.32], ["Si", 7.26, 2.48, -3.12], ["Si", 13.01, -2.55, -2.64], ["Si", 11.62, 0.0, 11.24], ["Si", 14.56, 5.02, 3.17], ["Ta", 7.3, -7.51, 8.64], ["Ta", 5.77, -5.0, 5.74], ["Ta", 4.37, -2.51, 2.9], ["Ta", 16.0, 2.52, 11.53], ["Ta", 2.89, 0.05, -0.01], ["Ta", 2.9, 0.0, 2.88], ["Ta", 8.73, -5.04, 2.91], ["Ta", 8.72, -5.04, 5.8], ["Ta", 7.29, -2.53, 0.0], ["Ta", 7.28, -2.51, 2.88], ["Ta", 7.21, -2.53, 5.75], ["Ta", 11.64, 10.08, 0.01], ["Ta", 5.85, 0.03, -2.87], ["Ta", 5.82, 0.0, 0.0], ["Ta", 5.83, 0.01, 2.87], ["Ta", 5.79, -0.06, 5.76], ["Ta", 4.32, 2.54, 0.0], ["Ta", 4.37, 2.54, 2.89], ["Ta", 10.21, -2.47, 11.55], ["Ta", 11.65, -5.04, 2.85], ["Ta", 11.69, -5.04, 5.76], ["Ta", 10.2, -2.57, -2.91], ["Ta", 10.22, -2.57, 0.02], ["Ta", 10.19, -2.52, 2.9], ["Ta", 10.19, -2.53, 5.76], ["Ta", 10.16, -2.57, 8.63], ["Ta", 8.73, 0.01, -5.76], ["Ta", 8.73, 0.01, -2.87], ["Ta", 8.74, -0.02, 0.01], ["Ta", 8.74, 0.0, 2.88], ["Ta", 8.72, -0.01, 5.75], ["Ta", 8.73, -0.02, 8.63], ["Ta", 7.27, 2.52, -0.02], ["Ta", 7.27, 2.53, 2.87], ["Ta", 7.27, 2.51, 5.76], ["Ta", 13.08, -2.53, 8.65], ["Ta", 5.79, 5.09, 2.89], ["Ta", 5.82, 5.04, 5.78], ["Ta", 14.55, -5.03, -0.01], ["Ta", 14.57, -5.03, 2.86], ["Ta", 13.09, -2.57, 0.05], ["Ta", 13.12, -2.52, 2.9], ["Ta", 13.13, -2.56, 5.77], ["Ta", 11.65, -0.05, -2.89], ["Ta", 11.65, -0.02, 0.01], ["Ta", 11.66, 0.01, 2.88], ["Ta", 11.66, -0.01, 5.75], ["Ta", 11.64, -0.01, 8.6], ["Ta", 10.2, 2.54, -5.71], ["Ta", 10.15, 2.51, -2.85], ["Ta", 10.19, 2.52, 0.01], ["Ta", 10.2, 2.53, 2.88], ["Ta", 10.19, 2.52, 5.75], ["Ta", 10.19, 2.51, 8.63], ["Ta", 8.71, 5.0, -2.86], ["Ta", 8.74, 5.04, 0.01], ["Ta", 8.74, 5.05, 2.88], ["Ta", 8.74, 5.04, 5.75], ["Ta", 8.74, 5.04, 8.61], ["Ta", 7.23, 7.56, 2.89], ["Ta", 7.28, 7.59, 5.76], ["Ta", 16.03, -2.57, -0.01], ["Ta", 16.03, -2.51, 2.89], ["Ta", 14.56, -0.03, 0.01], ["Ta", 14.58, 0.01, 2.88], ["Ta", 14.57, 0.01, 5.76], ["Ta", 14.55, 0.0, 8.64], ["Ta", 13.09, 2.5, -2.87], ["Ta", 13.11, 2.5, -0.01], ["Ta", 13.13, 2.56, 2.87], ["Ta", 13.12, 2.53, 5.76], ["Ta", 13.1, 2.52, 8.64], ["Ta", 13.07, 2.49, 11.53], ["Ta", 11.64, 5.04, -2.86], ["Ta", 11.65, 5.05, 0.0], ["Ta", 11.7, 5.05, 2.87], ["Ta", 11.66, 5.05, 5.76], ["Ta", 11.64, 5.03, 8.63], ["Ta", 10.19, 7.57, 0.01], ["Ta", 10.2, 7.57, 2.88], ["Ta", 10.19, 7.58, 5.76], ["Ta", 17.51, 0.01, 2.89], ["Ta", 17.46, 0.02, 5.77], ["Ta", 16.01, 2.5, -0.02], ["Ta", 16.01, 2.56, 2.86], ["Ta", 16.04, 2.57, 5.78], ["Ta", 16.02, 2.52, 8.66], ["Ta", 14.56, 5.04, 0.02], ["Ta", 14.61, 5.04, 5.82], ["Ta", 13.1, 7.59, -2.91], ["Ta", 13.1, 7.57, -0.02], ["Ta", 13.14, 7.54, 2.87], ["Ta", 18.93, 2.5, 2.88], ["Ta", 18.9, 2.57, 5.77], ["Ta", 17.43, 5.07, 2.8], ["Ta", 16.02, 7.58, -0.02]]}, "notes_on_the_results": {"doubts": ["This method couldn't resolve the resistivity, so none is given. The perfect crystal should give zero, but on average over the functionals it gives over half as much as these cells, as the fit can take low transitions between a crystal's own bands for scattering."]}, "run_times": ["relaxations with the learned potential PET-MAD, and not DFT, 4 runs (204 atoms): 33 to 692 s each on 4 vCPUs (AMD EPYC, Intel Xeon).", "PBEsol relaxation, in VASP, 6 runs (204 atoms): 914 to 4,151 s each on 32 vCPUs (AMD EPYC, Intel Xeon).", "r²SCAN single point with optical matrix elements, in VASP, 6 runs (204 atoms): 1,203 to 2,408 s each on 32 vCPUs (AMD EPYC, Intel Xeon).", "PBEsol single point with optical matrix elements, in VASP, 6 runs (204 atoms): 652 to 1,326 s each on 32 vCPUs (AMD EPYC, Intel Xeon).", "LDA single point with optical matrix elements, in VASP, 6 runs (204 atoms): 591 to 1,032 s each on 32 vCPUs (AMD EPYC, Intel Xeon)."]}